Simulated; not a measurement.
{"formula": "Cd4TeSe3", "space_group": "P-43m", "property": "point defect", "of": {"defect": "F on Te's site"}, "method": {"name": "HSE06 supercell at one k-point, with the atoms relaxed from where r²SCAN+rVV10 left them after a search in PBEsol, and corrected for its size, with r²SCAN+rVV10's changes of energy in a larger supercell of 96 atoms", "program": "VASP 6.6.1, with our DFT code for the band gap and the permittivities, and pydefect 0.10.1 for the correction", "known_error": "Twenty donors' levels were 0.13 eV from measured ones on average, but the eight deeper than 0.1 eV were 0.3 off and the worst 1.2; those tests had no larger supercell and no relaxation in the hybrid."}, "notes": ["Charges from +1 to −1 were calculated, in a supercell of 48 atoms whose images lie 10.7 Å apart. There, at one mean-value k-point, away from Γ, VASP relaxed nine defect structures with PBEsol, and then, with r²SCAN+rVV10, the best at each charge that the defect held. A relaxation stops, often at its first step in the second functional, once it is predicted to gain under 4 meV more in the first or 8 meV in the second, and that gain is counted. One that runs out of steps may have up to 50 meV left. The size correction (after Kumagai and Oba) uses a static permittivity of 10.2.", "A DX centre isn't ruled out, since the search has missed that deep state of charge −1 in other such donors. Only the nearest neighbours are listed, so longer bonds may be left out.", "A shallow level's depth isn't the hybrid's own, since the model takes its mass and permittivity from the study in r²SCAN.", "The remaining notes are on the crystal's structure and ground state.", "Without spin–orbit coupling, a narrow gap in r²SCAN+rVV10 of a compound of Sb, Te, Hg or Tl can be too wide as well as too narrow.", "With spin–orbit coupling a gap in r²SCAN+rVV10 is usually too narrow, so it needn't be nearer the real one than the gap without."], "caution": "Some of these results are doubtful; see the notes after them.", "values": {"host_band_gap_eV": 1.42, "stable_charges": [1, 0], "further_charges_may_be_stable": true, "transition_levels": [{"charges": "+1/0", "above_valence_band_eV": 1.41, "below_conduction_band_eV": 0.01, "kind": "shallow donor"}]}, "structure": {"cell": {"a": 6.206}, "sites": [["Cd", "4e", 0.2589, 0.2589, 0.2589], ["Te", "1a", 0, 0, 0], ["Se", "3c", 0, 0.5, 0.5]], "relaxed_in": "r²SCAN+rVV10", "starting_structure": "an ordered model of a disordered alloy, made by putting other elements into a structure from the Materials Project or the Crystallography Open Database and relaxing it with the learned potential PET-OMat"}, "ground_state": {"method": "r²SCAN+rVV10", "program": "our DFT code", "energy_above_hull_meV_per_atom": 11, "magnetic_order": "none"}, "notes_on_the_results": {"notes": ["VASP then relaxed the perfect cell and three of the defect's structures in HSE06, on the same lattice but without dispersion forces. The perfect cell's atoms moved by up to 0.01 Å, which gained 0.00 eV, and the defect's structures were given the same moves beforehand. The valence-band top is the perfect cell's highest level, moved by r²SCAN's step from its k-point to the true top. The gap of 1.42 eV is HSE06's by our DFT code on r²SCAN's structure, plus the 0.02 eV by which relaxing widened it at the cell's k-point. These values leave out spin–orbit coupling, which narrows the ground state's gap by 0.16 eV.", "With r²SCAN+rVV10, VASP also relaxed the states that are stable or nearly so in a larger supercell, of 96 atoms whose images lie 15.2 Å apart, and corrected them likewise. That changed their energies by +0.02 eV at +1 and −0.10 eV at −1. HSE06 wasn't run in that cell, and its energies at those charges are given the same changes.", "As the Fermi level rises through the gap, the defect's charge goes from +1 to 0. (+1/0) is shallow: no deeper state of its electron was found, and a hydrogen-like model with a calculated band mass of 0.11 free-electron masses binds it by roughly 0.014 eV. No negative state was found to be stable in the gap (though the crossing (+1/−1) lies only 0.25 eV inside the conduction band).", "Counting from the valence-band top, the study from r²SCAN+rVV10's energies, in HSE06's gap of 1.40 eV on r²SCAN's structure, has (+1/0) shallow, about 0.014 eV from the conduction-band bottom by a hydrogen-like model.", "At a charge of +1, it has 3 Cd at 2.39 Å, where Te had 4 Cd at 2.78 Å, and lies 0.5 Å off the site.", "At a charge of −1 it can rearrange, but the best such structure that was found misses being stable by 0.51 eV where it comes nearest: it has 3 Cd at 2.21 to 2.77 Å, where Te had 4 Cd at 2.78 Å, and lies 1.2 Å off the site, and 2 Cd atoms have moved 0.8 to 1.0 Å towards the defect's site.", "The defect's own relaxation in HSE06 gained 0.02 eV at +1, 0.00 eV at 0 and 0.02 eV at −1.", "Another form of this crystal is 3 meV per atom lower, so this one may be unstable to a distortion that this supercell can't hold."]}, "run_times": {"this_property": ["Our DFT code, r²SCAN single point, 2 runs (8 atoms): 8 s (54 k-points) and 12 s (256 k-points) on 4 vCPUs (AMD EPYC).", "Our DFT code, r²SCAN single point with band energies, 3 runs (8 atoms, 5×5×5 k-mesh): from 9 s (bands at 2 k-points) to 17 s (bands at 36 k-points) on 4 vCPUs (AMD EPYC), summing to 36 s.", "Our DFT code, HSE06 single point with band energies (8 atoms, 54 k-points, bands at 1 k-point): 26 s on 16 vCPUs (AMD EPYC).", "Our DFT code, r²SCAN DFPT Γ-point phonons, permittivity and Born charges with their ground state (8 atoms, 5×5×5 k-mesh, 7×7×7 k-mesh for the density and further k-points of its own for the field's response): 76 s on 16 vCPUs (AMD EPYC).", "pydefect, finite-size charge corrections, 15 runs: 2 to 3 s each on 4 vCPUs, summing to 37 s.", "Its runs, timed or not, include those on the perfect crystal, and the semilocal search for the defect's structures."]}}